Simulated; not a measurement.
{"material": "amorphous Ti₀.₅Zr₀.₅O₁.₇₁N₀.₁₉ on 4H-SiC", "family": "amorphous insulators on GaN and silicon carbide", "design": {"channel": "4H-SiC", "host": "Zr", "guest": "Ti", "share": 0.5, "nitrogen": 0.1}, "what": "one cell of amorphous Ti₀.₅Zr₀.₅O₁.₇₁N₀.₁₉", "formula": "Ti17Zr17N6O59", "method": "Quenched from the melt with the learned potential PET-MAD, which also gave the vibrations, and relaxed with its cell in r²SCAN (our DFT code). The gap with vibrations is from one snapshot, so its difference from the gap at rest is noisy. A gap is at Γ. It passes over one filled level for every 20 anions, and up to as many empty ones that are spread over fewer than ten atoms. The optical permittivity is from r²SCAN in VASP.", "check_against_measurements": {"summary": "Barriers for holes were compared with 18 photoemission values from three groups, mostly of simple oxides on GaN. A change of insulator within one group's values was 0.63 eV off, against 1.03 eV for predicting no change, but among the metal oxides alone it was hardly better than predicting no change. Barriers for electrons failed the same check (1.6 eV off, no better than no change), and oxynitrides, the interface's own dipole and the other properties are unchecked.", "properties": {"barrier for holes": {"bar": "missed, with an error in a change of 0.63 eV, where 0.5 was allowed and predicting no change gives 1.03", "least_change_taken_as_resolved": "0.65 eV"}}, "failed": {"barrier for electrons": "an error in a change of 1.63 eV, against a bar of 0.50 and 1.60 for predicting no change"}}, "known_limit": "Against 12 measured cases on GaN and SiC, ten of this method's conduction edges were within about 0.8 eV, as often high as low. MgO's was about 3 eV too low, and that of an oxide of Al and Ti 1.5 eV too high. So a change in the barrier for electrons between insulators was no better than predicting none.", "caveats": ["By our own rule, a cell is partly crystallised if its cations' strongest Bragg peak is over half a perfect crystal's. Glassy ones have 0.15 to 0.4 of it, and some lie between.", "The hybrid's gaps of these glasses can miss those of real films by about 2 eV either way. Silica's is 9.9 eV against a measured 8.9 (Afanas'ev and Stesmans, 2000), and MgO's barriers on GaN are 2.3 eV for holes and 0.1 for electrons, against a measured 1.2 and 2.8 (Supardan and colleagues, 2019)."], "quench_ps": 14.4, "partly_crystallised": false, "density_g_cm3": 4.371, "optical_permittivity_zz": 4.889, "gap_ev": {"r2scan": 3.033, "hse06": 4.081, "dielectric_dependent_pbe0": 4.44, "dielectric_dependent_pbe0_with_vibrations": 4.285}, "cations": {"Ti": {"anions_around": 5.294, "median_bond_angstrom": 1.927}, "Zr": {"anions_around": 6.412, "median_bond_angstrom": 2.145}}, "largest_force_left_ev_angstrom": 0.064, "structure_from_learned_potential": {"lattice_angstrom": [[10.912, 0.0, 0.0], [0.0, 10.912, 0.0], [0.0, 0.0, 10.912]], "sites_fractional": [["O", 0.5649, 0.973, 0.1418], ["O", 0.2588, 0.9239, 0.1606], ["O", 0.415, 0.1144, 0.2458], ["Ti", 0.7956, 0.2815, 0.0957], ["Ti", 0.99, 0.2908, 0.8476], ["O", 0.4294, 0.856, 0.0026], ["Zr", 0.889, 0.9433, 0.4112], ["Ti", 0.8192, 0.5294, 0.9001], ["O", 0.2465, 0.8385, 0.4403], ["O", 0.2001, 0.6378, 0.9142], ["Zr", 0.2563, 0.7931, 0.0073], ["N", 0.1028, 0.7401, 0.1357], ["O", 0.5404, 0.5708, 0.0881], ["Ti", 0.0674, 0.9424, 0.1316], ["O", 0.9418, 0.5782, 0.0262], ["O", 0.9312, 0.7825, 0.5462], ["O", 0.0857, 0.6668, 0.4261], ["Zr", 0.2155, 0.723, 0.2908], ["O", 0.0806, 0.4282, 0.8823], ["O", 0.6498, 0.1935, 0.0726], ["Ti", 0.1204, 0.7867, 0.5553], ["Zr", 0.1055, 0.3009, 0.5376], ["O", 0.974, 0.4321, 0.4417], ["O", 0.7511, 0.436, 0.0581], ["O", 0.2364, 0.3844, 0.431], ["O", 0.4413, 0.3477, 0.2845], ["N", 0.0816, 0.9695, 0.5577], ["O", 0.8899, 0.9429, 0.7552], ["Ti", 0.3714, 0.0739, 0.658], ["O", 0.1655, 0.4473, 0.6452], ["Zr", 0.0836, 0.9804, 0.7745], ["O", 0.2278, 0.6672, 0.63], ["Ti", 0.8854, 0.77, 0.7101], ["O", 0.0691, 0.7837, 0.7319], ["Ti", 0.6948, 0.5429, 0.1889], ["Zr", 0.5234, 0.8756, 0.4977], ["Zr", 0.9077, 0.7253, 0.1473], ["Zr", 0.1315, 0.5198, 0.0536], ["O", 0.2071, 0.5401, 0.2195], ["Ti", 0.3981, 0.0162, 0.1141], ["O", 0.7139, 0.7892, 0.7355], ["O", 0.9623, 0.3115, 0.6697], ["Zr", 0.7009, 0.9878, 0.712], ["Zr", 0.3138, 0.52, 0.5354], ["Ti", 0.5428, 0.1722, 0.9233], ["Zr", 0.6332, 0.6256, 0.6807], ["O", 0.8253, 0.3794, 0.8272], ["O", 0.714, 0.3015, 0.27], ["O", 0.703, 0.929, 0.5226], ["O", 0.5416, 0.3494, 0.9038], ["O", 0.4611, 0.1997, 0.7485], ["O", 0.9012, 0.2316, 0.9808], ["N", 0.9125, 0.6115, 0.7754], ["O", 0.5149, 0.9745, 0.6641], ["O", 0.7448, 0.3548, 0.4907], ["O", 0.3644, 0.7072, 0.1658], ["Zr", 0.1075, 0.5853, 0.7621], ["Ti", 0.0962, 0.2248, 0.2], ["O", 0.9542, 0.1946, 0.4527], ["O", 0.5086, 0.7143, 0.5826], ["Zr", 0.3637, 0.2245, 0.4091], ["O", 0.0787, 0.1578, 0.8097], ["N", 0.4599, 0.3848, 0.5356], ["O", 0.4007, 0.1228, 0.987], ["O", 0.6326, 0.049, 0.8708], ["O", 0.7447, 0.1676, 0.6728], ["O", 0.5267, 0.8264, 0.323], ["O", 0.439, 0.5171, 0.7614], ["O", 0.6506, 0.4241, 0.687], ["O", 0.7746, 0.0429, 0.3079], ["O", 0.258, 0.1974, 0.5825], ["O", 0.7143, 0.7084, 0.1312], ["O", 0.1863, 0.1701, 0.3453], ["O", 0.0907, 0.1047, 0.0946], ["O", 0.9129, 0.8957, 0.089], ["O", 0.3451, 0.4798, 0.0223], ["O", 0.6591, 0.5839, 0.8727], ["Ti", 0.1762, 0.0006, 0.423], ["Zr", 0.6202, 0.1221, 0.2559], ["O", 0.3483, 0.6078, 0.3825], ["O", 0.3734, 0.0299, 0.4832], ["O", 0.9333, 0.2805, 0.2154], ["N", 0.0521, 0.9535, 0.3079], ["Ti", 0.4873, 0.4987, 0.9351], ["O", 0.7651, 0.6087, 0.5567], ["Ti", 0.4975, 0.3637, 0.7026], ["Ti", 0.589, 0.375, 0.3981], ["Zr", 0.8993, 0.6168, 0.4329], ["Ti", 0.7905, 0.3194, 0.6575], ["N", 0.5897, 0.527, 0.3182], ["O", 0.5564, 0.1911, 0.417], ["O", 0.1529, 0.342, 0.109], ["O", 0.2688, 0.9804, 0.7367], ["Ti", 0.8725, 0.3124, 0.3775], ["O", 0.8675, 0.7783, 0.327], ["O", 0.8508, 0.5548, 0.2637], ["Zr", 0.541, 0.7854, 0.1474], ["Zr", 0.4001, 0.5144, 0.2157], ["O", 0.1339, 0.9136, 0.945]]}, "structure_after_r2scan": {"lattice_angstrom": [[10.701, 0.51, -0.196], [0.51, 10.971, 0.201], [-0.196, 0.201, 11.01]], "sites_fractional": [["O", 0.5117, 0.025, 0.0947], ["O", 0.3041, 0.9173, 0.1353], ["O", 0.3048, 0.1543, 0.242], ["Ti", 0.8031, 0.2689, 0.0949], ["Ti", 0.9918, 0.2902, 0.8464], ["O", 0.4337, 0.8067, 0.9638], ["Zr", 0.8936, 0.9555, 0.4212], ["Ti", 0.8424, 0.5461, 0.9025], ["O", 0.2496, 0.8287, 0.4361], ["O", 0.2201, 0.6156, 0.9345], ["Zr", 0.2622, 0.7799, 0.0052], ["N", 0.1007, 0.7717, 0.1493], ["O", 0.5293, 0.5352, 0.0595], ["Ti", 0.0579, 0.9433, 0.1209], ["O", 0.9521, 0.5932, 0.0412], ["O", 0.9494, 0.7703, 0.5497], ["O", 0.109, 0.6474, 0.4327], ["Zr", 0.2252, 0.7136, 0.2961], ["O", 0.0865, 0.4169, 0.8879], ["O", 0.6591, 0.1878, 0.0765], ["Ti", 0.1363, 0.7746, 0.5559], ["Zr", 0.0974, 0.3069, 0.548], ["O", 0.963, 0.4051, 0.4278], ["O", 0.7726, 0.4343, 0.0702], ["O", 0.2286, 0.3832, 0.4336], ["O", 0.4411, 0.3377, 0.2914], ["N", 0.0825, 0.9577, 0.5543], ["O", 0.9049, 0.9597, 0.7535], ["Ti", 0.3727, 0.0775, 0.6715], ["O", 0.1436, 0.4566, 0.6366], ["Zr", 0.0985, 0.9806, 0.7699], ["O", 0.2521, 0.6557, 0.6362], ["Ti", 0.9109, 0.7837, 0.7136], ["O", 0.0979, 0.7839, 0.7357], ["Ti", 0.6897, 0.5541, 0.1703], ["Zr", 0.5439, 0.9272, 0.4811], ["Zr", 0.8946, 0.7431, 0.1507], ["Zr", 0.1292, 0.485, 0.0635], ["O", 0.2145, 0.5476, 0.2078], ["Ti", 0.313, 0.0809, 0.0974], ["O", 0.7378, 0.8124, 0.7209], ["O", 0.9499, 0.3032, 0.6679], ["Zr", 0.7131, 0.0134, 0.7175], ["Zr", 0.311, 0.5006, 0.5356], ["Ti", 0.5362, 0.1497, 0.9458], ["Zr", 0.6606, 0.6532, 0.6664], ["O", 0.8336, 0.4013, 0.8242], ["O", 0.7, 0.2715, 0.2869], ["O", 0.7327, 0.9617, 0.5218], ["O", 0.5508, 0.3276, 0.9077], ["O", 0.4593, 0.1888, 0.7642], ["O", 0.905, 0.2266, 0.9754], ["N", 0.9411, 0.6274, 0.7858], ["O", 0.535, 0.9975, 0.6522], ["O", 0.7358, 0.3559, 0.4936], ["O", 0.3807, 0.7052, 0.177], ["Zr", 0.1348, 0.582, 0.7713], ["Ti", 0.1013, 0.1867, 0.2289], ["O", 0.9069, 0.1498, 0.4665], ["O", 0.5448, 0.7574, 0.5562], ["Zr", 0.3521, 0.2236, 0.4173], ["O", 0.0886, 0.1558, 0.8066], ["N", 0.4649, 0.3538, 0.5375], ["O", 0.3639, 0.1631, 0.967], ["O", 0.6393, 0.0339, 0.8783], ["O", 0.6988, 0.214, 0.6989], ["O", 0.554, 0.9096, 0.2984], ["O", 0.3897, 0.4629, 0.7632], ["O", 0.6313, 0.462, 0.6868], ["O", 0.7833, 0.0206, 0.2812], ["O", 0.2637, 0.208, 0.6046], ["O", 0.6847, 0.7268, 0.1251], ["O", 0.1503, 0.1811, 0.4023], ["O", 0.1325, 0.1036, 0.0862], ["O", 0.8987, 0.9141, 0.0844], ["O", 0.3339, 0.4172, 0.0459], ["O", 0.6959, 0.6193, 0.8598], ["Ti", 0.1788, 0.9985, 0.4296], ["Zr", 0.6176, 0.0936, 0.2443], ["O", 0.3617, 0.5842, 0.3863], ["O", 0.3569, 0.0294, 0.4911], ["O", 0.9229, 0.2331, 0.2269], ["N", 0.064, 0.9946, 0.2925], ["Ti", 0.4453, 0.4566, 0.9367], ["O", 0.7912, 0.5982, 0.5536], ["Ti", 0.5071, 0.3393, 0.7059], ["Ti", 0.5871, 0.366, 0.3887], ["Zr", 0.9173, 0.6095, 0.427], ["Ti", 0.7727, 0.3489, 0.6647], ["N", 0.5948, 0.5122, 0.2984], ["O", 0.538, 0.1346, 0.4027], ["O", 0.11, 0.3359, 0.156], ["O", 0.2869, 0.9734, 0.7484], ["Ti", 0.855, 0.2818, 0.3827], ["O", 0.8954, 0.7842, 0.3286], ["O", 0.8419, 0.577, 0.2605], ["Zr", 0.5115, 0.8334, 0.1275], ["Zr", 0.4091, 0.5051, 0.2056], ["O", 0.131, 0.9135, 0.9451]]}, "run_times": ["r²SCAN and HSE06 on the channel's crystal in our DFT code (8 atoms): 8 s on 16 vCPUs (Intel Xeon).", "melt, quench and vibrations of the glass with PET-MAD, 6 runs (99 atoms): 1,446 to 2,014 s each on 4 vCPUs (AMD EPYC).", "r²SCAN relaxation of the glass in our DFT code, 6 runs (99 atoms): 172 to 672 s each on 16 vCPUs (AMD EPYC).", "levels of the glass in our DFT code, once with HSE06 and twice with dielectric-dependent PBE0, 6 runs (99 atoms): 223 to 360 s each on 16 vCPUs (AMD EPYC, Intel Xeon).", "melt and quench of the insulator on the channel with PET-MAD, 10 runs (278 atoms): 1,147 to 1,935 s each on 16 vCPUs (AMD EPYC, Intel Xeon).", "r²SCAN relaxation of the stack in our DFT code, 10 runs (374 atoms): 203 to 492 s each on 16 vCPUs (AMD EPYC)."]}